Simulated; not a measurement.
{"formula": "AgSbSe2F6", "space_group": "C2/c", "property": "large polarons", "method": {"name": "r²SCAN, by Fröhlich's model and Feynman's solution of it, from the band masses, the Born charges and the vibrations at Γ", "program": "dft", "known_error": "In our tests on six simple semiconductors and halides, the electrons' coupling lay within 20% of the value that follows from measurements in five (listed by Devreese, arXiv:cond-mat/0004497) and was half of it in CuCl (whose measured phonon we took from memory), and holes, edges of d or f bands and compounds of Pb, Bi or Po weren't tested."}, "notes": ["Spin–orbit coupling is left out. Where an edge is made of the levels of Sb or Se, other than s levels, it can change that carrier's mass severalfold, and the other values change with the mass.", "Masses are in electron masses, at the polar phonons' energy from each band edge, and α is the Fröhlich coupling. The model leaves out short-range forces, which can trap a carrier whatever its α.", "The remaining notes are on the crystal's structure and ground state.", "r²SCAN puts Cu's and Ag's filled d levels too high, so such a compound's gap is typically 1 to 2 eV too narrow, and can close."], "caution": "Some of these results are doubtful; see the notes after them.", "values": {"electron_frohlich_coupling": null, "electron_polaron_binding_meV": null, "electron_polaron_mass_m_e": null, "hole_frohlich_coupling": null, "hole_polaron_binding_meV": null, "hole_polaron_mass_m_e": null, "mean_longitudinal_polar_phonon_meV": null}, "structure": {"cell": {"a": 21.846, "b": 10.665, "c": 10.721, "beta": 118.8}, "sites": [["Ag", "4e", 0, 0.026, 0.25], ["Ag", "8f", 0.1686, 0.4756, 0.6555], ["Sb", "4c", 0.25, 0.25, 0], ["Sb", "4d", 0.25, 0.25, 0.5], ["Sb", "4e", 0, 0.4749, 0.25], ["Se", "8f", 0.0461, 0.1727, 0.6067], ["Se", "8f", 0.0673, 0.1616, 0.0873], ["Se", "8f", 0.1045, 0.0285, 0.5332], ["F", "4e", 0, 0.2974, 0.25], ["F", "4e", 0, 0.6524, 0.25], ["F", "8f", 0.0519, 0.4764, 0.4518], ["F", "8f", 0.0846, 0.474, 0.2407], ["F", "8f", 0.1653, 0.2874, 0.5024], ["F", "8f", 0.1694, 0.1514, 0.8953], ["F", "8f", 0.1931, 0.3803, 0.0102], ["F", "8f", 0.2056, 0.1182, 0.3692], ["F", "8f", 0.2251, 0.3644, 0.3469], ["F", "8f", 0.2397, 0.3202, 0.8277]], "relaxed_in": "r²SCAN", "starting_structure": "a measured one from the Crystallography Open Database"}, "ground_state": {"method": "r²SCAN", "program": "dft", "energy_above_hull_meV_per_atom": 0, "magnetic_order": "none"}, "notes_on_the_results": {"notes": ["A polar vibration is so soft that the coupling depends on small errors in the forces. The lowest polar one lies at 18 cm⁻¹, and its kinetic energy is 31% Se, 31% F, 22% Ag and 17% Sb. Adding (2.5 meV)² to the square of each vibration's energy changes the coupling by more than our limit of 8%.", "ε∞ is 2.93 and ε₀ is 6.58, and 1/ε∞ − 1/ε₀, as a mean over directions, is 0.187. The longitudinal polar modes that screen most lie between 4 and 82 meV. One mean stands for them only roughly. Of all this, only ε∞ counts as a value.", "Electrons, at Γ: the conductivity mass is 1.6, and α uses ⟨√m⟩² = 1.7. Summed over the polar modes, α is 8.03, and with a mean phonon of 17 meV the length √(ħ/2mω) is 11.6 Å. The polaron is bound by 163 meV, and its mass is 79. The polaron's binding and mass are unsure, since so strongly coupled a carrier may well trap itself and hop, which a large polaron's model doesn't describe. None of these numbers for the electrons counts as a value, since they rest on that soft vibration.", "Holes, at Γ: the conductivity mass is 6.3, and α uses ⟨√m⟩² = 15. Summed over the polar modes, α is 23.89, and with a mean phonon of 17 meV the length √(ħ/2mω) is 3.9 Å. The polaron is bound by 1070 meV, and its mass is 200000. With the band's anisotropy, the coupling is taken to add to the polaron's mass as α = 35.90 would in a round band. By direction and band, the masses run from about 3.1 to 200 or more, so one mass stands for them only roughly. The polaron's binding and mass are unsure, since so strongly coupled a carrier may well trap itself and hop, which a large polaron's model doesn't describe. None of these numbers for the holes counts as a value, since they rest on that soft vibration.", "The lowest vibration at Γ, at 18 cm⁻¹, is too near zero to tell whether the crystal would distort."]}, "run_times": {"this_property": ["r²SCAN DFPT Γ-point phonons, permittivity and Born charges with their ground state (60 atoms, 16 k-points, further k-points of its own for the field's response): 26 min on 16 vCPUs (Intel Xeon).", "r²SCAN single point with band energies (60 atoms, 12 k-points, bands at 105 k-points): 2.2 min on 16 vCPUs (Intel Xeon).", "Together these used 7.5 vCPU-hours."]}}